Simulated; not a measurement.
{"formula": "La3BiO4Br4", "space_group": "Pmm2", "property": "effective masses", "method": {"name": "r²SCAN+rVV10 without spin–orbit coupling or phonons, as the bare bands' conductivity masses, averaged over each edge's carriers at 300 K", "program": "The DFT code and BoltzTraP2 26.3.1"}, "notes": ["A carrier's mass is the harmonic mean over directions.", "The distance to the next band is the least at one k-point, among the states within 0.1 eV of the edge.", "Spin–orbit coupling on its heavy atoms can change the masses markedly.", "Coordinates of k are in the reciprocal axes of the conventional cell.", "The remaining notes are on the crystal's structure and ground state.", "Without spin–orbit coupling, a wide gap in r²SCAN+rVV10 of an oxide of Bi is typically within about 10% of the measured edge of absorption.", "With spin–orbit coupling a gap in r²SCAN+rVV10 is usually too narrow, so it needn't be nearer the real one than the gap without."], "caution": "Some of these results are doubtful; see the notes after them.", "structure": {"cell": {"a": 4.09, "b": 8.16, "c": 7.609}, "sites": [["La", "1a", 0, 0, 0], ["La", "2h", 0.5, 0.2495, 0.3295], ["Bi", "1b", 0, 0.5, 0.0209], ["O", "1c", 0.5, 0, 0.1664], ["O", "1d", 0.5, 0.5, 0.1624], ["O", "2g", 0, 0.2585, 0.1654], ["Br", "1a", 0, 0, 0.5183], ["Br", "1b", 0, 0.5, 0.5207], ["Br", "2h", 0.5, 0.2431, 0.803]], "relaxed_in": "r²SCAN+rVV10", "starting_structure": "a calculated one, made by putting other elements into a structure from the Materials Project or the Crystallography Open Database and relaxing it with the learned potential PET-OMat"}, "values": {"electron_mass_mₑ": 1.2, "electron_masses_by_direction_mₑ": {"along c": 0.8, "along a": 1.4, "along b": 1.9}, "electron_density_of_states_mass_mₑ": 1.2, "effective_density_of_conduction_states_at_300_K_per_cm3": 3.3e+19, "conduction_bottom_at": "zone-boundary point k = (0, 0.5, 0.5)", "distance_to_the_next_conduction_band_eV": 0.42, "hole_mass_mₑ": 3.2, "hole_masses_by_direction_mₑ": {"along a": 1.9, "along b": 3.6, "along c": 8.7}, "hole_density_of_states_mass_mₑ": 3.3, "effective_density_of_valence_states_at_300_K_per_cm3": 1.5e+20, "valence_top_at": "zone-boundary point k = (0, 0.5, 0)", "distance_to_the_next_valence_band_eV": 0.04}, "ground_state": {"method": "r²SCAN+rVV10", "program": "dft", "energy_above_hull_meV_per_atom": 7, "magnetic_order": "none"}, "notes_on_the_results": {"notes": ["The remaining notes are on the crystal's structure and ground state.", "The crystal's strongest bonds, judged by their lengths, formed layers before its relaxation, and now form a three-dimensional network."], "on_the_method": {"known_error": "We have no test on bands as narrow as its holes', whose masses depend strongly on the functional, and whose real carriers often hop as small polarons."}}, "run_times": {"this_property": ["r²SCAN+rVV10 single point with band energies, 5 runs (12 atoms, 32 k-points): from 7 s (bands at 52 k-points) to 28 s (bands at 320 k-points) on 16 vCPUs, summing to 99 s.", "BoltzTraP2, band interpolation and Boltzmann transport (12 atoms, 7 bands, 480 irreducible k-points): 5 s on 4 vCPUs (Intel Xeon).", "Together these used 27 vCPU-minutes."]}}